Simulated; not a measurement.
{"formula": "K2PbNpSe4", "space_group": "P2/m", "property": "magnetic ground state among collinear orders", "method": {"name": "r²SCAN+rVV10", "program": "dft", "known_error": "On compounds of Ce, Yb and the actinides in our tests, it told rightly whether a magnet has a net moment or is an antiferromagnet in 29 of 41, and gave moments to 30 of 43 that have no magnetic order."}, "notes": ["The moments are spins alone, and a site's is that within a sphere whose radius is about 0.4 of its atom's shortest bond.", "A label such as Se1 counts that element's sites, in the structure's order.", "The values with spin–orbit coupling rest on a further run, with no atom moved and the spins started along c. All the others leave it out. A small change in an actinide's spin doesn't show that the coupling matters little.", "A partly filled 5f shell has several states in r²SCAN, and a calculation can end in one that is up to 0.1 eV per atom above the lowest, with another gap and another ranking of the magnetic orders.", "The moments on neptunium are the spins alone, without the orbital moment, which opposes the spin and is usually as large or larger. The real moments on neptunium, and their order, may be quite different, or they may vanish.", "r²SCAN puts the filled 5f levels of neptunium too high and the empty ones too low, so the real gap may be much wider than r²SCAN's."], "caution": "Some of these results are doubtful; see the notes after them.", "structure": {"cell": {"a": 7.55, "b": 4.294, "c": 7.855, "beta": 107.81}, "sites": [["K", "1a", 0, 0, 0], ["K", "1e", 0.5, 0.5, 0], ["Pb", "1f", 0, 0.5, 0.5], ["Np", "1g", 0.5, 0, 0.5], ["Se", "2m", 0.2628, 0, 0.7125], ["Se", "2n", 0.2806, 0.5, 0.2917]], "relaxed_in": "r²SCAN+rVV10", "starting_structure": "a calculated one from the Alexandria database"}, "values": {"magnetic_order": "antiferromagnetic", "kind_of_order_is_decided_in_this_method": false, "net_moment_μB_per_formula_unit": 0.0, "site_moments_μB": {"Np": [3.08, -3.08], "Se1": [0.06, -0.06], "Se2": [0.06, -0.06]}, "with_spin_orbit": {"sizes_of_spin_moments_μB": {"Np": 2.92}}, "without_it_on_the_same_k_points": {"sizes_of_spin_moments_μB": {"Np": 3.08}}, "list_of_orders": [{"order": "the ground state's order (spins opposed in none of the Np–Np pairs at 4.29 Å, all at 7.55 Å and all at 7.86 Å)", "energy_meV_per_magnetic_atom": -1.0}, {"order": "spins opposed in none of the Np–Np pairs at 4.29 Å, all at 7.55 Å and none at 7.86 Å", "energy_meV_per_magnetic_atom": -0.8}, {"order": "spins opposed in none of the Np–Np pairs at 4.29 Å, none at 7.55 Å and all at 7.86 Å", "energy_meV_per_magnetic_atom": -0.1}, {"order": "parallel spins", "energy_meV_per_magnetic_atom": 0}, {"order": "spins opposed in all of the Np–Np pairs at 4.29 Å, all at 7.55 Å and half at 7.86 Å", "energy_meV_per_magnetic_atom": 4.9}]}, "ground_state": {"method": "r²SCAN+rVV10", "program": "dft", "energy_above_hull_meV_per_atom": 0}, "notes_on_the_results": {"notes": ["By their coarse meshes of k-points, the list's energies can be several meV off.", "The magnetic order is undecided, since the lowest states are too close to rank with confidence. One of them has a net moment of 3.0 μB per formula unit, and the values are for another. Spins are parallel out to 4.29 Å, and opposed in all of the Np–Np pairs at 7.55 Å and in all at 7.86 Å. The spins form alternating (1 0 −1) layers, 6.2 Å apart.", "This is the lowest state found from nine collinear starts. The list's distances and energies, per Np, are from rougher runs with fewer k-points, on the structure relaxed from parallel spins. With the full k-points, and relaxed only where that promised a gain, this state lies 0.9 meV per Np below parallel spins. Relaxing this order promised next to no gain, so its structure is the one to which the parallel start relaxed. The gap depends on the order: in r²SCAN+rVV10 and on the same k-points, another state, with a net moment of 3.0 μB per formula unit, has a gap that is 0.10 eV narrower. The list leaves out further states, from +4.9 up."]}}